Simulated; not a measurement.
{"formula": "KNaMnO2", "space_group": "Cccm", "property": "lattice thermal conductivity", "of": {"temperature_K": 600}, "method": {"name": "the phonons' Boltzmann equation with three-phonon, four-phonon and isotope scattering but none by spins, and wave-like tunnelling between branches, on forces from r²SCAN+U", "program": "The DFT code, phono3py 4.13 and FourPhonon 1.3, with our own scripts for the force constants", "known_error": "In our tests near 300 K, some in PBEsol, crystals that were too anharmonic for this method or had imaginary modes came out at 0.3 to 4 times the measured value."}, "notes": ["The crystal is taken as perfectly ordered, and any mixing of its elements on one kind of site, as in a solid solution, would usually lower the conductivity, and greatly if their masses differ widely.", "The forces are those of the antiferromagnetic state that was calculated, at 0 K. Heat that the spins carry is left out, and so is their scattering of phonons. That scattering would lower the lattice's part, above all where the spins are disordered. In our test at 300 K, MnF₂, MnO and MnTe, and NiO and Fe₂O₃ with a U, came out at 0.7 to 1.4 times their measured conductivities, but Cr₂O₃ at 3.4 times.", "An element's sites are numbered in the order in which the structure lists them.", "Wavevectors q are in the reciprocal axes of the conventional cell.", "The remaining notes are on the crystal's structure and ground state.", "In our tests on oxides of divalent Mn or Ni, the gap in r²SCAN with a U was mostly too narrow, by up to 1.8 eV.", "r²SCAN+U can choose the wrong magnetic order, or give one to a crystal that really has none."], "caution": "Some of these results are doubtful; see the notes after them.", "values": {"conductivity_W_per_m_K": null}, "structure": {"cell": {"a": 9.294, "b": 9.605, "c": 6.939}, "sites": [["K", "4a", 0, 0, 0.25], ["K", "4e", 0.25, 0.25, 0], ["Na", "8g", 0.3512, 0, 0.25], ["Mn", "8l", 0.1076, 0.7323, 0], ["O", "8h", 0, 0.3019, 0.25], ["O", "8l", 0.2216, 0.9152, 0]], "relaxed_in": "r²SCAN+U (U = 1.7 eV on Mn)", "starting_structure": "a calculated one from the Materials Project"}, "ground_state": {"method": "r²SCAN+U", "program": "dft", "energy_above_hull_meV_per_atom": 0, "magnetic_order": "antiferromagnetic"}, "notes_on_the_results": {"notes": ["The conductivity isn't settled, since in displacements as large as thermal motion's at 600 K the cubic forces are 33.5% of the harmonic ones, and we trust force constants of the lattice at rest only up to 30%. The fitted force constants give no imaginary phonon.", "Its phonons' widths are on average 13.0% of their frequencies, where we trust this perturbation theory only up to 8%. Without four-phonon scattering, whose calculated rates are unsure once they are so high, the mean width would be 7.8%. The solution itself came to 1.05 W/(m K), as a mean over directions. That and the figures below may be far off, and count as no values. In our tests, crystals that were too anharmonic mostly came out at 0.4 to 0.9 times their measured conductivities, but CuI at 4 times. The force constants were fitted to the forces in 70 randomly displaced supercells, with Born charges found by perturbation theory with PBEsol+U, on the crystal as relaxed in that, with a U of 3.9 eV on Mn.", "By direction, the solution came to 0.88 W/(m K) along a, 0.94 along b and 1.32 along c.", "The heat capacity is 2.58 MJ/(m³ K). In displacements as large as classical thermal motion's, the cubic forces are 34% of the harmonic ones. The strongest bonds set that figure, which says little of a loosely held atom. Over all the modes, most of which carry little heat, the phonons' widths are on average 13.0% of their frequencies, and would be 7.8% without four-phonon scattering. Four-phonon collisions make 31% of the scattering of those that carry the heat.", "Half of the heat is carried by phonons below 59 cm⁻¹, and nine tenths below 341, in a spectrum that reaches 604. Half is carried by free paths of over 1.4 nm, in modes that hold 1.2% of the heat capacity. Half is carried by phonons that are faster than 2.5 km/s, and half by those that live longer than 0.65 ps. These medians follow whichever modes still carry the heat, so more scattering can raise them.", "By frequency, in steps of 100 cm⁻¹ from zero, the shares of the heat are 61, 23, 5, 3, 3 and 5%. By branch, counted from the lowest at each wavevector, the first 6 carry 14, 25, 12, 2, 2 and 1%, and the other 54 together 44%.", "These are the 8 modes with the largest shares of the heat on this mesh of 350 wavevectors, each with its number of equivalent wavevectors, its frequency, speed and lifetime, and their joint share: branch 3 at q = (0, 0, 1/7), ×2, 40 cm⁻¹, 5.7 km/s, 5.9 ps, 5.2%; branch 2 at q = (0, 0, 1/7), ×2, 22 cm⁻¹, 3.2 km/s, 16 ps, 4.5%; branch 2 at q = (0, 1/5, 0), ×2, 23 cm⁻¹, 3.2 km/s, 15 ps, 4.5%; branch 2 at q = (1/5, 1/5, 1/7), ×8, 38 cm⁻¹, 2.8 km/s, 4.0 ps, 2.9%; branch 3 at q = (1/5, 1/5, 0), ×4, 52 cm⁻¹, 4.9 km/s, 2.3 ps, 2.8%; branch 1 at q = (0, 1/5, 0), ×2, 21 cm⁻¹, 3.0 km/s, 11 ps, 2.8%; branch 2 at q = (1/5, 0, 0), ×2, 22 cm⁻¹, 3.0 km/s, 9.4 ps, 2.5%; branch 1 at q = (1/5, 0, 1/7), ×4, 30 cm⁻¹, 2.9 km/s, 5.8 ps, 2.4%. The modes nearest Γ also stand for the longer waves that the mesh misses, so their shares, and those of the lowest frequencies, depend on the mesh. The four-phonon rates are sampled at random, so the lifetime and share of a mode that is scattered mostly that way can be far off.", "It would be 33% higher without four-phonon scattering, the same with one isotope of each element, and the same by relaxation times, which treat every collision as resisting the flow. Tunnelling between modes gives 53% of it, or 0.56 W/(m K), which is left out of the shares of the heat above. Our own correction for the longest sound waves, which phono3py's mesh samples poorly, gives 7% of the conductivity. In grains of 100 nm, whose walls scatter every phonon, it is 1.00 W/(m K), or 95% as much. That includes 0.56 W/(m K) of tunnelling, which was calculated again with the walls' scattering added to the modes' widths. Of the heat in those grains, tunnelling aside, half is carried below 80 cm⁻¹ and nine tenths below 367, and the lowest three branches carry 46%. With tunnelling, the conductivity within such a grain is 0.85 W/(m K) along a, 0.89 along b and 1.26 along c. Tunnelling isn't calculated again for the mean values without four-phonon scattering and with one isotope of each element, but is held at 0.56 W/(m K).", "By the fitted force constants, the lowest optical mode at Γ is 45 cm⁻¹, moving the atoms mostly along b, with 71% of its kinetic energy on K (70% on K2), 12% on Mn and 11% on Na; and the lowest mode of the waves that double the cell, at the zone-boundary point q = (1, 0, 0), is 31 cm⁻¹, with 70% of its kinetic energy on K (68% on K2), 15% on Mn and 10% on Na. Under 40 cm⁻¹ the fit can be off by tens of cm⁻¹, and can hide a weak instability. A mode can be low because its atoms are heavy, so these shares needn't show which atom is held most loosely.", "At 600 K its phonons are strongly damped. Heat then also shifts their frequencies, which is left out, and can change the value by a third or more.", "A separate calculation of its harmonic spectrum, by frozen waves, found no imaginary mode at its own wavevectors."]}, "run_times": {"this_property": ["Drawing of randomly displaced supercells: 2 s on 4 vCPUs (Intel Xeon).", "r²SCAN+U single point, 74 runs (spin-polarised): from 14 s (80 atoms, 4 k-points) to 91 s (100 atoms, 12 k-points) on 16 vCPUs (AMD EPYC), summing to 47 min.", "PBEsol+U single point, 2 runs (20 atoms, spin-polarised): 18 s (32 k-points) and 45 s (128 k-points) on 4 vCPUs (AMD EPYC).", "PBEsol+U relaxation (20 atoms, 32 k-points, spin-polarised, 5 steps): 15 s on 16 vCPUs (AMD EPYC).", "PBEsol+U single point with band energies, 2 runs (20 atoms, 128 k-points, spin-polarised): 18 s (bands at 17 k-points) and 29 s (bands at 56 k-points) on 16 vCPUs (AMD EPYC).", "PBEsol+U DFPT permittivity and Born charges with their ground state (20 atoms, 48 k-points, further k-points of its own for the field's response, spin-polarised): 69 s on 16 vCPUs (AMD EPYC).", "phono3py and FourPhonon, phonon Boltzmann transport with three-phonon scattering and randomly sampled four-phonon processes, after a fit of force constants to given forces (20 atoms, 350 three-phonon q-points): 3.2 min on 16 vCPUs (AMD EPYC).", "Together these used 14 vCPU-hours."]}}